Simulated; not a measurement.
{"formula": "AgCuGa2Se4", "space_group": "I-4", "property": "point defect", "of": {"defect": "Se vacancy"}, "method": {"name": "r²SCAN supercell at one k-point, searched from several starting structures in PBEsol, corrected for its size, and set against HSE06's band edges", "program": "VASP 6.6.1, with our DFT code for the band edges and the permittivity, and pydefect 0.10.1 for the correction", "known_error": "Seven anion vacancies' levels were 0.6 eV from measured ones on average; formation energies were 0.5 eV off for Schottky and Frenkel pairs, nearly all in halides, and a like calculation of neutral oxygen vacancies was 0.8 eV off."}, "notes": ["Charges from +2 to −2 were calculated, in a supercell of 48 atoms whose images lie 10.7 Å apart. There, at one mean-value k-point, away from Γ, VASP relaxed 14 defect structures with PBEsol, and then, with r²SCAN, the best at each charge that the defect held. A relaxation stops, often at its first step in the second functional, once it is predicted to gain under 4 meV more in the first or 8 meV in the second, and that gain is counted. One that runs out of steps may have up to 50 meV left. The size correction (after Kumagai and Oba) uses a static permittivity of 11.4 to 11.9 by axis.", "The remaining notes are on the crystal's structure and ground state.", "r²SCAN puts Cu's and Ag's filled d levels too high, so such a compound's gap is typically 0.6 to 1.1 eV too narrow, and can close."], "caution": "Some of these results are doubtful; see the notes after them.", "structure": {"cell": {"a": 5.785, "c": 11.144}, "sites": [["Ag", "2a", 0, 0, 0], ["Cu", "2c", 0, 0.5, 0.25], ["Ga", "2b", 0, 0, 0.5], ["Ga", "2d", 0, 0.5, 0.75], ["Se", "8g", 0.2352, 0.2361, 0.3682]], "relaxed_in": "r²SCAN", "starting_structure": "a calculated one from the Materials Project"}, "values": {"host_band_gap_eV": 1.31, "stable_charges": [2, 0, -1], "transition_levels": [{"charges": "+2/0", "above_valence_band_eV": 0.19, "below_conduction_band_eV": 1.11}, {"charges": "0/-1", "above_valence_band_eV": 1.19, "below_conduction_band_eV": 0.11}], "formation_energy_with_fermi_level_at_valence_band_top_eV": {"+2": 1.17, "+1": 2.2, "0": 1.55, "-1": 2.75, "-2": 4.3}, "formation_energy_with_fermi_level_in_mid_gap_eV": 1.55, "growth_for_these_energies": {"favours_the_defect": "most", "chemical_potentials_from_elements_at_0_K_eV": {"Se": -0.78}, "in_equilibrium_with": ["the phases into which the crystal would decompose, in its place", "elemental Ag", "solid AgGaSe₂ from the Materials Project", "solid GaSe from the Materials Project"]}, "opposite_growth": {"chemical_potentials_from_elements_at_0_K_eV": {"Se": 0.0}, "in_equilibrium_with": ["the phases into which the crystal would decompose, in its place", "elemental Se"], "adds_to_formation_energy_eV": 0.78}, "unpaired_electrons": {"+2": 0, "0": 0, "-1": 1}}, "ground_state": {"method": "r²SCAN", "program": "our DFT code", "energy_above_hull_meV_per_atom": 11, "magnetic_order": "none"}, "notes_on_the_results": {"notes": ["Aligned by the mean electrostatic potential, HSE06's valence-band top lies 0.52 eV below r²SCAN's, and its conduction-band bottom 0.22 eV above r²SCAN's, whose gap is 0.56 eV with the supercell's settings. Unless it is said below, a deep level stays put while those edges move, so its depth changes by that edge's shift.", "The level (+2/0) takes more than one electron at once (negative U), and there the charge +1 lies 0.84 eV higher.", "At a charge of +2, its 2 nearest Ga (at first 2.43 Å away) move about 0.75 Å outwards, its nearest Cu (at first 2.43 Å away) moves about 0.65 Å outwards, and its nearest Ag (at first 2.61 Å away) moves about 0.5 Å outwards. At a charge of 0, one Ag atom nearby moves 1.4 Å towards the site, and then has 2 Ga at 2.62 to 2.67 Å and 2 Se at 2.97 to 3.02 Å. At a charge of −1, with one unpaired electron and 62% of the atoms' spin on two Ga, one Ag and two Se, one Ag atom nearby moves 1.6 Å towards the site, and then has 2 Ga at 2.58 to 2.63 Å, 1 Cu at 2.94 Å and 1 Se at 3.05 Å.", "These energies put the crystal 11 meV per atom above its competing phases of other formulas, which is within the functional's error, so it is taken as level with them, which narrows the chemical potentials' range or fixes them.", "That near the valence-band top, and at so high a charge, (+2/0) may not lie in the gap at all, given the error of the correction for the cell's size.", "At a charge of −2, where it isn't stable, the last carriers may be the band's own, which only so small a cell holds near the defect. The level (+2/0) lies inside r²SCAN's own valence band, and would leave the gap if it moved with that edge to HSE06's. The level (0/−1) lies inside r²SCAN's own conduction band, and would leave the gap if it moved with that edge to HSE06's. The level (0/−1) lies so near the conduction-band bottom that the charge −1 may not be stable. Only the nearest neighbours are listed, so longer bonds may be left out."]}, "run_times": {"this_property": ["Our DFT code, r²SCAN single point (8 atoms, 4×4×4 k-mesh): 13 s on 4 vCPUs (Intel Xeon).", "Our DFT code, HSE06 single point with band energies (8 atoms, 75 k-points, bands at 1 k-point): 63 s on 16 vCPUs (Intel Xeon).", "Our DFT code, r²SCAN single point with band energies (8 atoms, 5×5×5 k-mesh, bands at 4 k-points): 13 s on 4 vCPUs (Intel Xeon).", "Our DFT code, r²SCAN DFPT Γ-point phonons, permittivity and Born charges with their ground state (8 atoms, 200 k-points, further k-points of its own for the field's response): 2.5 min on 16 vCPUs (AMD EPYC).", "pydefect, finite-size charge corrections, 19 runs: 1 to 4 s each on 4 vCPUs (AMD EPYC), summing to 40 s.", "Its runs, timed or not, include those on the perfect crystal, and any on an element, but not those behind its hull of competing phases."]}}